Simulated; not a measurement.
{"formula": "SrB2S4", "space_group": "Cccm", "property": "band gap under pressure", "method": {"name": "r²SCAN, from cells of slightly less and more volume with the shape and atoms relaxed, at 0 K", "program": "dft", "known_error": "In our tests of r²SCAN on nine mostly stiff crystals without moments, the gap's dE/d ln V was on average 1.0 eV from the measured one and its dE/dP 7 meV per GPa, though a soft crystal's error per GPa can be many times that."}, "notes": ["The remaining notes are on the crystal's structure and ground state.", "The gap in r²SCAN is typically 20 to 30% too narrow, by our tests."], "values": {"gap_slope_with_pressure_meV_per_GPa": -45.5, "gap_slope_with_log_volume_eV": 2.1, "least_direct_gap_slope_with_log_volume_eV": 2.04, "hydrostatic_bulk_modulus_GPa": 46.0}, "structure": {"cell": {"a": 5.201, "b": 10.26, "c": 10.288}, "sites": [["Sr", "4a", 0, 0, 0.25], ["B", "8l", 0.0002, 0.2534, 0], ["S", "8k", 0.25, 0.25, 0.1395], ["S", "8l", 0.2457, 0.8897, 0]], "relaxed_in": "r²SCAN", "starting_structure": "a calculated one from the Alexandria database"}, "ground_state": {"method": "r²SCAN", "program": "dft", "energy_above_hull_meV_per_atom": 0, "band_gap_eV": 2.72, "magnetic_order": "none"}, "notes_on_the_results": {"notes": ["With 2% less and more volume (steps of 0.02 in ln V), and the shape and atoms relaxed, the pressure changes by +0.97 and −0.88 GPa, which is a bulk modulus of 46.0 GPa. Each 1% of volume changes a by 0.17%, b by 0.41% and c by 0.41%.", "The r²SCAN gap changes by −42 meV when squeezed and by +42 meV when stretched, so dE/d ln V is 2.10 eV and dE/dP is −45.5 meV per GPa.", "The least direct gap changes by −42 meV when squeezed and by +40 meV when stretched, so its dE/d ln V is 2.04 eV and its dE/dP is −44.3 meV per GPa."]}, "run_times": {"this_property": ["r²SCAN relaxation in a fixed cell, 8 runs (14 atoms, 144 k-points): from 4 s (2 steps) to 11 s (4 steps) on 16 vCPUs (AMD EPYC), summing to 66 s.", "r²SCAN single point with band energies (14 atoms, 48 k-points, bands at 32 k-points): 13 s on 4 vCPUs (AMD EPYC).", "r²SCAN single point with band energies, 2 runs (14 atoms, 48 k-points, bands at 55 k-points): 8 to 10 s each on 16 vCPUs (AMD EPYC).", "Together these used 23 vCPU-minutes."]}}